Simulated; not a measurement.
{"formula": "ScFe2", "space_group": "P6_3/mmc", "property": "magnetocrystalline anisotropy and orbital moments", "method": {"name": "r²SCAN with spin–orbit coupling, in the projected form, by second variation, summed by tetrahedra, without the spins' canting", "program": "dft", "known_error": "On 20 ferromagnetic metals in our tests, given their measured structures and orders, it had the measured easy direction for 16 and the anisotropy constant within a factor of two for 10, but another order can reverse its sign. r²SCAN has no unique form for spins that can tilt. On 60 random magnets with small cells, in the DFT code but with smearing, older PAW data and coarser k-meshes, the spin–orbit part in its multicollinear form, which we trust less, differed from the projected form's by a median of 21%, and had the other sign for 6."}, "notes": ["The anisotropy field is 2K/M, the magnetic hardness is √(K/μ₀M²), and the bound on the energy product is for a coercivity as large as that field.", "The anisotropy is for 0 K, and includes the dipolar energy. We haven't tested the orbital moments against measurements.", "An element's sites are numbered as they come in the structure.", "The remaining notes are on the crystal's structure and ground state.", "r²SCAN puts the magnetic metals Cr, Fe and Co too low in energy beside many of their compounds, so one that has been made can seem unstable, most of all where that element is among its competing phases.", "r²SCAN can give a metal moments that are too large, or that the real one lacks, and can choose the wrong order."], "structure": {"cell": {"a": 4.989, "c": 8.134}, "sites": [["Sc", "4f", "1/3", "2/3", 0.0631], ["Fe", "2a", 0, 0, 0], ["Fe", "6h", 0.8331, 0.6662, 0.25]], "relaxed_in": "r²SCAN", "starting_structure": "a calculated one from the Materials Project"}, "values": {"anisotropy_constant_MJ_per_m3": 0.32, "anisotropy_energy_meV_per_magnetic_atom": 0.043, "easy_axis": "c", "direction_is_clear_of_the_k_point_error": true, "anisotropy_field_T": 0.87, "magnetic_hardness_parameter": 0.69, "bound_on_the_energy_product_kJ_per_m3": 166, "spin_magnetisation_T": 0.91, "orbital_moments_μB": {"spins along c": {"Sc": -0.003, "Fe1": 0.034, "Fe2": 0.044}, "spins along a": {"Sc": -0.003, "Fe1": 0.042, "Fe2": 0.04}}}, "measured": ["The measured direction of the moments is along c, at room temperature, by x-ray diffraction, on a powder aligned in a magnetic field (El Bidaoui et al., Journal of Alloys and Compounds, 2024).", "A measured direction is that of the real order, which may not be the calculated one, and can change with temperature.", "Measured: net moment 0.967 μB/atom (at 4.2 K, by magnetometry)."], "ground_state": {"method": "r²SCAN", "program": "dft", "energy_above_hull_meV_per_atom": 18, "magnetic_order": "ferrimagnetic"}, "notes_on_the_results": {"notes": ["Spin–orbit coupling is added to the collinear state by second variation. In r²SCAN the spin moments within atomic spheres are Sc −0.73, Fe1 2.49, Fe2 2.49 μB. The magnetic atoms are taken to be those of Fe1 and Fe2.", "The easy axis is c. Spins at right angles to it, along a, cost 0.043 meV per magnetic atom more, so K = 0.317 MJ/m³, to within about 0.010 from the k-points and how they are summed.", "In meV per magnetic atom, the energy along a less that along c is made of +0.0396 from spin–orbit coupling in second variation with smearing, +0.0018 from removing the smearing and +0.0019 from the dipolar fields between the atoms (without a sample's shape). Half the change in each element's spin–orbit energy is Sc +0.0035, Fe +0.0346. That splits what two elements cause together equally between them, and would add up to the first part if second order were exact.", "Orbital moments are means over a site's atoms, projected on orthogonalised (Löwdin) atomic orbitals, in second variation, and positive where parallel to the atom's spin.", "The dipolar part is summed over the spin density of the run without spin–orbit coupling. It leaves out each atom's field on itself, taking an atom to be all the points that lie nearest to it.", "In its projected form, r²SCAN sees the spin density only along the direction that is being tested, so a tilt of the spins away from that direction has no exchange field. Symmetry lets the spins cant when they lie along some of these directions. The projected form leaves out the energy of that canting, which can exceed the whole anisotropy, and reverse its sign.", "The finest k-mesh has 2,560 points. The directions' energies are summed on it by tetrahedra, which have no smearing but converge more slowly with the k-mesh. The density, the spin and orbital moments and the elements' shares have a Gaussian smearing of 0.1 eV. The PAW data and the cutoff, of 561 eV, are the defaults of the DFT code.", "The remaining notes are on the crystal's structure and ground state.", "The crystal lies 18 meV per atom above another structure of this formula, a measured one (COD 1523284) in space group Fd-3m."]}, "run_times": {"this_property": ["r²SCAN single point (12 atoms, 320 k-points, spin-polarised): 34 s on 4 vCPUs (Intel Xeon).", "NumPy and SciPy, dipolar sum over the spin density: 10 s on 4 vCPUs (Intel Xeon).", "r²SCAN single point with force-theorem magnetic anisotropy, continued from the converged state (12 atoms, 320 k-points, 2,560-point k-mesh for the non-self-consistent bands, spin-polarised): 6.5 min on 4 vCPUs (Intel Xeon).", "Together these used 29 vCPU-minutes."]}}